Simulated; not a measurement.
{"formula": "C9H11ClN4", "space_group": "P-1", "property": "spin–orbit splittings at the band edges", "method": {"name": "r²SCAN with spin–orbit coupling", "program": "dft", "known_error": "In our tests on 11 semiconductors with no atom heavier than tellurium, r²SCAN's split-off energies were typically 5% under the measured ones (in Carrier and Wei, arXiv:cond-mat/0403409), while its gaps are usually too narrow, and its spin splittings have had only one test against measurement (Sakano et al., arXiv:1205.3005)."}, "notes": ["The bands, and so the gap, were made self-consistent with spin–orbit coupling, with no atom moved.", "The crystal has an inversion, which with time reversal keeps every level twofold, so no band's spins are split.", "Coordinates of k are in the reciprocal axes of the conventional cell.", "The remaining notes are on the crystal's structure and ground state.", "In a crystal of molecules, the gap in r²SCAN+rVV10 was typically 35 to 45% narrower than by G₀W₀ in our tests."], "structure": {"cell": {"a": 6.87, "b": 7.187, "c": 10.362, "alpha": 96.48, "beta": 106.86, "gamma": 93.19}, "sites": [["C", "2i", -0.0025, 0.2708, 0.1816], ["C", "2i", 0.1071, 0.5586, 0.7834], ["C", "2i", 0.3067, 0.8192, 0.2815], ["C", "2i", 0.3097, 0.3771, 0.1235], ["C", "2i", 0.335, 0.2873, 0.3469], ["C", "2i", 0.3479, 0.7171, 0.5057], ["C", "2i", 0.3534, 0.2005, 0.5532], ["C", "2i", 0.3679, 0.2153, 0.0385], ["C", "2i", 0.4316, 0.7801, 0.4073], ["H", "2i", 0.0386, 0.8466, 0.7689], ["H", "2i", 0.05, 0.7747, 0.928], ["H", "2i", 0.0712, 0.5234, 0.6732], ["H", "2i", 0.0595, 0.4364, 0.8242], ["H", "2i", 0.1966, 0.4552, 0.0595], ["H", "2i", 0.1828, 0.6971, 0.4836], ["H", "2i", 0.2337, 0.1192, 0.9826], ["H", "2i", 0.272, 0.5881, 0.8244], ["H", "2i", 0.4356, 0.269, 0.9652], ["H", "2i", 0.4422, 0.4759, 0.1771], ["H", "2i", 0.4785, 0.1362, 0.1035], ["N", "2i", 0.1983, 0.8498, 0.1788], ["N", "2i", 0.2192, 0.3125, 0.2237], ["N", "2i", 0.2381, 0.2332, 0.436], ["N", "2i", 0.4591, 0.6828, 0.6252], ["Cl", "2i", 0.231, 0.1274, 0.6656]], "relaxed_in": "r²SCAN+rVV10", "starting_structure": "a measured one from the Crystallography Open Database"}, "values": {"r²SCAN_gap_without_the_coupling_eV": 3.14, "r²SCAN_gap_with_the_coupling_eV": 3.14, "valence_top_at": "near k = (0.21, 0.46, −0.25)", "conduction_bottom_at": "near k = (−0.42, 0.46, 0.04)", "valence_spin_splitting_meV": 0, "valence_spin_splitting_coefficient_α_eV_Å": 0, "conduction_spin_splitting_meV": 0, "conduction_spin_splitting_coefficient_α_eV_Å": 0}, "ground_state": {"method": "r²SCAN+rVV10", "program": "dft", "energy_above_hull_meV_per_atom": 252, "magnetic_order": "none"}, "notes_on_the_results": {"notes": ["Without the coupling, neither edge is a threefold level that lies clear of the other bands, so no split-off energy is given.", "The remaining notes are on the crystal's structure and ground state.", "Its volume ends 5% smaller than in the measured structure from which it began. The calculation leaves out thermal and zero-point expansion."]}, "run_times": {"this_property": ["r²SCAN single point, 2 runs (50 atoms): 5 s (24 k-points) and 16 s (96 k-points) on 16 vCPUs (AMD EPYC).", "r²SCAN single point with band energies, 3 runs (50 atoms, 24 k-points): from 10 s (bands at 30 k-points) to 17 s (bands at 108 k-points) on 16 vCPUs (AMD EPYC), summing to 41 s.", "r²SCAN+SOC single point with band energies (50 atoms, 24 k-points, with a search for the band edges over many further k-points): 18 s on 16 vCPUs (AMD EPYC).", "Together these used 21 vCPU-minutes."]}}